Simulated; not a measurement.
{"formula": "CuBr", "space_group": "F-43m", "property": "the elastic constants, and the bulk, shear and Young's moduli", "method": {"name": "small strains, starting from the crystal as relaxed in revTPSS", "program": "VASP 6.6.1", "run_in": "revTPSS", "as_run": ["VASP strained the relaxed crystal, in revTPSS."], "in_general": "The cell is strained slightly along each independent direction, its atoms are relaxed, and the elastic constants are read from the stresses, in the ground state's own method and magnetic order. The moduli are Hill's means for a dense polycrystal at 0 K. They say how a perfect crystal gives at first, and nothing of when it yields or breaks. Our DFT code, VASP or ABINIT gives the forces and stresses, and our own scripts fit the constants to them. Outside our DFT code they also relax the atoms, and they correct VASP's stress for its cutoff."}, "notes": ["VASP strained the relaxed crystal, in revTPSS."], "structure": {"cell": {"a": 5.651}, "sites": [["Cu", "4a", 0, 0, 0], ["Br", "4c", 0.25, 0.25, 0.25]], "relaxed_in": "revTPSS", "starting_structure": "a measured one from the Crystallography Open Database"}, "values": {"bulk_modulus_in_GPa": 48, "shear_modulus_in_GPa": 10, "Young's_modulus_in_GPa": 27}, "notes_on_the_results": {"notes": ["Elastic constants in GPa (atoms relaxed under strains of about 1%): C₁₁ = 54.9, C₁₂ = 44.3, C₄₄ = 14.5.", "A polycrystal, by Hill's mean: bulk modulus 47.8 GPa, shear modulus 9.7 GPa, Young's modulus 27.3 GPa, Poisson's ratio 0.40."]}, "run_times": {"this_calculation": ["The learned potential PET-OMat, finite-difference Hessian to precondition DFT's relaxation, 2 runs (2 atoms): 8 s each on 4 vCPUs (AMD EPYC).", "VASP, revTPSS relaxation in a fixed cell for the elastic constants, 2 runs (2 atoms, 11×11×11 k-mesh, 3 steps): 70 to 78 s each on 16 vCPUs.", "Together these used 41 vCPU-minutes."]}}